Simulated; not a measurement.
{"formula": "Ba7Al13", "space_group": "P-3m1", "property": "surface energy and work function", "of": {"face": "(0 0 0 1)", "termination": "half a plane of Ba, with Al at 1.71 Å beneath it as cut"}, "method": {"name": "r²SCAN on a slab", "program": "dft", "known_error": "In our r²SCAN tests, work functions were 0.2 eV too low on average and up to 0.7 (37 faces of 16 crystals), and five elements' mean surface energies within 21% of measurement; compounds' are untested."}, "notes": ["The surface stress is rough: in our test on one face of a metal, it went from 0.8 to 1.9 N/m with the mesh and the thickness.", "The cut leaves half of one plane on each side, and a face that ends in a whole plane can have very different values.", "The cut breaks 25.3 Ba–Al (3.58 to 4.10 Å) and 9.5 Ba–Ba (3.96 Å) bonds per nm², for the two new faces together.", "The slab is bare and stoichiometric. A learned potential (PET-OMat) chose its cut and starting positions, from which r²SCAN relaxed it. A reconstruction may have been missed, and no other thickness was tried."], "values": {"surface_energy_J_per_m2": 0.47, "work_function_eV": 2.21, "tensile_surface_stress_averaged_over_directions_N_per_m": 0.4, "outer_atoms_move_out_from_slab_middle_A": {"Ba": -0.73}}, "structure": {"cell": {"a": 6.039, "c": 17.274}, "sites": [["Ba", "1a", 0, 0, 0], ["Ba", "2c", 0, 0, 0.3929], ["Ba", "2d", "1/3", "2/3", 0.1084], ["Ba", "2d", "1/3", "2/3", 0.322], ["Al", "2d", "1/3", "2/3", 0.6538], ["Al", "2d", "1/3", "2/3", 0.9009], ["Al", "3f", 0.5, 0, 0.5], ["Al", "6i", 0.1616, 0.8384, 0.784]], "relaxed_in": "r²SCAN", "starting_structure": "a calculated one from the Materials Project", "slab": {"atoms": 40, "thickness_A": 17.3, "surface_cell": {"a": 6.04, "b": 10.46, "gamma": 90.0}}}, "ground_state": {"method": "r²SCAN", "program": "dft", "energy_above_hull_meV_per_atom": 30, "magnetic_order": "none"}, "notes_on_the_results": {"notes": ["Another cut of this face gives 0.55 J/m², as the mean of its two sides."]}, "run_times": {"this_property": ["The learned potential PET-OMat, first guess at the structure, which DFT may not use (20 atoms): 20 s on 4 vCPUs (AMD EPYC).", "The learned potential PET-OMat, screening and relaxations of candidate slabs, 3 runs (at most 112 atoms): from 46 s (1 face) to 5.5 min (13 faces) on 16 vCPUs (AMD EPYC), summing to 8.7 min.", "r²SCAN relaxation in a fixed cell, 7 runs (cell with vacuum): from 24 s (20 atoms, 36 k-points, 4 steps) to 94 s (60 atoms, 12 k-points, 7 steps) on 16 vCPUs (AMD EPYC), summing to 8.1 min.", "r²SCAN single point, 11 runs: from 14 s (20 atoms, 324 k-points) to 2.6 min (60 atoms, 27 k-points, cell with vacuum) on 16 vCPUs (AMD EPYC), summing to 12 min.", "Together these used 7.7 vCPU-hours.", "These runs were for 7 cuts of its faces together."]}}